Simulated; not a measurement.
{"subject": "A step of wet etching: the Si–C bond of Si(OH)₂F–CH₂SiH₃, attacked in water by HF₂⁻, with 3 further water molecules", "context": "The cluster is a free molecule that stands for one site of SiC or SiCO, with no lattice to hold it. The etchant is met in buffered and dilute HF. Clusters and etchants are crossed systematically, so this needn't be a workable etch, and one step's rate isn't a film's etch rate.", "cluster_smiles": "O[Si:1](O)(F)[CH2:2][SiH3]", "etchant_smiles": "[F-:3].F", "numbered_atoms": "1 is the centre, 2 leaves it, and 3 or an atom like it attacks. Protons on N, O, S and halogens are free to move, so the names are of the starting forms.", "total_charge": -1, "method": {"search": "A learned potential (OrbMol-v2), with a correction for the solvent that we fitted to DFT, searched at random for the complexes, intermediates and saddles, with protons passing directly or by way of the other molecules. It kept only paths on which the named etchant breaks the named bond, though a water may bind the centre too, and which leave the cluster's other bonds whole. So an attack by another of the molecules, on another bond or on a capping group may be faster. Most of that search ran on a quicker network that we taught to copy the potential, which then refined the lowest. All structures are closed shells, so no path by way of radicals, or of the solid's own electrons and holes, was searched.", "structures_and_vibrations": "B3LYP-D4 in PySCF, in a C-PCM continuum of water with SMD's radii (but at least 2 Å for metals), then converged the lowest candidates, followed each saddle downhill to both its ends by relaxations in short steps, and gave the vibrations, by differences of its forces. Its basis is def2-SVP on H to F, and def2-TZVP on heavier atoms without the main groups' f functions, with diffuse functions on N, chalcogens and halogens. Every structure, vibration and energy here is from DFT or beyond. ", "energies": "Final energies are single points by PySCF, in the def2-TZVPD basis with density fitting, in SMD's continuum of water at 25 °C, with SMD18's radii for Br and I and at least 2 Å for each metal. Elements past Kr have def2's scalar-relativistic core potentials, and there is no other relativity, no spin–orbit coupling and no counterpoise correction. The second continuum is C-PCM, with 1.2 times the van der Waals radii (1.32 Å for H, and at least 2.4 Å for metals) and no surface tensions. The values in a vacuum are on the same structures. There most ions with two or more negative charges don't bind their last electrons, which only the basis holds in. CCSD(T) is a composite estimate of its basis limit in a vacuum, with ωB97M-V's solvation energy added: Hartree–Fock in quadruple zeta, MP2's correlation extrapolated from triple and quadruple zeta (both by PySCF), and Psi4's DLPNO-CCSD(T) less its local MP2 in triple zeta, with its normal cut-offs, but for a tight one on pairs and looser ones on triples. The bases are jun-cc-pV(n+d)Z for H, B to F and Al to Cl, cc-pwCVnZ for the d block, and aug-cc-pwCVnZ less its highest diffuse shell for the heavier p block, with core potentials from Cu on. The d block's outer cores and the heavier p block's d shells are correlated, and other cores are frozen. On 14 small reactions of ours, the local approximation was 0.014 eV (0.6% of their mean size) from canonical CCSD(T) on average, and at most 0.04 eV (3%), and bound every complex a little too weakly.", "charges_and_bond_orders": "Charges, Wiberg's bond orders (both in intrinsic atomic orbitals) and frontier levels are ωB97M-V's in SMD. Atoms are numbered by their lines in that point's own structure, and angles are in degrees.", "free_energies": "A free energy adds to each method's energy the zero-point and thermal terms of a rigid rotor and harmonic oscillator, with Grimme's free-rotor entropy for soft modes, at 1 mol/L. Each state is the lowest arrangement that was found for it, with no symmetry number or entropy of conformers, so values are for one bond. Changes of conformer and of hydrogen bonds, the moves of protons away from an intermediate's centre or within the reactants' and products' complexes, and a metal's uptake of water are all taken to be fast.", "barriers_and_rates": "The barrier is the largest rise in free energy along the path, from the separate reactants, their complex, or any intermediate that is reached before that rise's top. B3LYP-D4, with estimated thermal terms, judges which minima off the path are so reached. But where such a minimum seemed deep enough to raise the barrier, and its way in lay within about 30 kJ/mol of that top, ωB97M-V at 25 °C settles it for all methods. Every method's barrier is along the path that is lowest by ωB97M-V, which needn't be its own lowest. Rates are Eyring's, with no tunnelling or recrossing. The continuum is that of pure water at 25 °C at every temperature, which is a rough stand-in for a hot or concentrated bath, and its own entropy is counted in the energy. Bringing molecules together costs a gas's entropy here, so a barrier from the separate reactants probably grows too fast with temperature, by roughly 15 kJ/mol in 100 K, and these rates give no reliable activation energy."}, "known_errors": "These calculations missed their check against measurements, in every method. On 31 measured rates of molecules in water, ωB97M-V's barriers are 13 kJ/mol (17%) off on average, which is over a hundredfold in rate. It orders 49 of 53 clearly different pairs of molecules' rates rightly, but its differences are about as far off as the measured ones are large. Against 19 etch rates of Si, Ge and their compounds, each taken as one site's barrier, it's 27 kJ/mol (30%) off, and orders only 16 of 21 clear pairs rightly, so it doesn't predict selectivities. Its 22 activation energies are 30 kJ/mol (51%) too low on average. No molecule tested an oxidation, fluoride's attack on Si, or any bond of Si or Ge but Si–O, and nothing tested HfO₂, ZrO₂, a low-k film or any III–V compound but AlN. In our own tests, three new searches in place of the one, with an earlier and less thorough way of following them up, moved 102 barriers by 4 kJ/mol (6%) on average, 13 of them by over 10, and by at most 26. Converging and vibrating the structures again in a triple-zeta basis on every atom moved 21 smaller cases' barriers by 1.2 kJ/mol (1.4%) on average, and by at most 4. The forces leave out the grid's response. Adding it, on a finer grid, moved 34 structures' free energies by 0.3 kJ/mol on average (0.4% of a typical barrier), and by at most 3.", "separate_reactants": {"about": "The zero of every level is the cluster alone at 1 mol/L, and the etchant together with its waters at 1 mol/L, each in the continuum. The etchant's waters are arranged as in a further search, for forms with fewer hydrogen bonds, whose softer vibrations lower the free energy. ", "cluster": {"centre": "Si2", "centre's_charge": 1.91, "centre's_neighbours": [{"atoms": "Si2–C5", "group": "CH₂(Si), which leaves", "length_ang": 1.829, "bond_order": 0.81, "charge": -1.15}, {"atoms": "Si2–O1", "group": "OH", "length_ang": 1.635, "bond_order": 0.77, "charge": -0.91, "hydrogen_bonds_accepted": 0, "angle_from_the_leaving_atom": 110}, {"atoms": "Si2–O3", "group": "OH", "length_ang": 1.635, "bond_order": 0.77, "charge": -0.91, "hydrogen_bonds_accepted": 0, "angle_from_the_leaving_atom": 109}, {"atoms": "Si2–F4", "group": "F", "length_ang": 1.624, "bond_order": 0.62, "charge": -0.59, "hydrogen_bonds_accepted": 0, "angle_from_the_leaving_atom": 110}], "highest_filled_eV": -11.272, "lowest_empty_eV": 0.721}, "etchant_with_its_waters": {"molecules": "HF₂⁻ + 3 H₂O", "highest_filled_eV": -11.33, "imaginary_modes_counted_as_real_per_cm": ["52i"]}}, "mechanism": "associative: the centre takes a new group, and the bond breaks afterwards", "lowest_path_found": [{"point": "the reactants' complex", "molecules": "Si₂CH₇O₂F + HF₂⁻ + 3 H₂O", "free_energy_at_25_C_kJ_per_mol": {"ωB97M-V": 21.1, "PBE0-D3(BJ)": 12.6, "r²SCAN-D4": 9.1, "LC-ωPBE-D3(BJ)": 24.4, "CCSD(T)": 25.6, "ωB97M-V in C-PCM": 16.4}, "energy_without_thermal_terms_by_ωB97M-V_kJ_per_mol": -57.5, "centre": "Si2", "centre's_charge": 1.9, "centre's_neighbours": [{"atoms": "Si2–C5", "group": "CH₂(Si), which leaves", "length_ang": 1.846, "bond_order": 0.76, "charge": -1.16}, {"atoms": "Si2–O1", "group": "OH", "length_ang": 1.63, "bond_order": 0.77, "charge": -0.95, "hydrogen_bonds_accepted": 0, "angle_from_the_leaving_atom": 113}, {"atoms": "Si2–O3", "group": "OH", "length_ang": 1.627, "bond_order": 0.8, "charge": -0.94, "hydrogen_bonds_accepted": 0, "angle_from_the_leaving_atom": 114}, {"atoms": "Si2–F4", "group": "F", "length_ang": 1.623, "bond_order": 0.61, "charge": -0.6, "hydrogen_bonds_accepted": 0, "angle_from_the_leaving_atom": 108}]}, {"point": "saddle 1", "what": "Between the two ends of its descents, Si2–F7 forms and H19 moves from F8 to O3.", "unstable_mode_per_cm": "140i", "that_mode_mostly_changes": ["Si2–F7"], "free_energy_at_25_C_kJ_per_mol": {"ωB97M-V": 74.0, "PBE0-D3(BJ)": 75.7, "r²SCAN-D4": 66.4, "LC-ωPBE-D3(BJ)": 81.3, "CCSD(T)": 81.4, "ωB97M-V in C-PCM": 74.6}, "energy_without_thermal_terms_by_ωB97M-V_kJ_per_mol": 2.5, "centre": "Si2", "centre's_charge": 1.89, "centre's_neighbours": [{"atoms": "Si2–C5", "group": "CH₂(Si), which leaves", "length_ang": 1.849, "bond_order": 0.78, "charge": -1.14}, {"atoms": "Si2–O1", "group": "OH", "length_ang": 1.644, "bond_order": 0.77, "charge": -0.92, "hydrogen_bonds_accepted": 0, "angle_from_the_leaving_atom": 118}, {"atoms": "Si2–O3", "group": "OH", "length_ang": 1.665, "bond_order": 0.68, "charge": -0.85, "hydrogen_bonds_accepted": 1, "angle_from_the_leaving_atom": 118}, {"atoms": "Si2–F4", "group": "F", "length_ang": 1.64, "bond_order": 0.58, "charge": -0.61, "hydrogen_bonds_accepted": 0, "angle_from_the_leaving_atom": 103}, {"atoms": "Si2–F7", "group": "F", "length_ang": 2.449, "bond_order": 0.14, "charge": -0.76, "hydrogen_bonds_accepted": 1, "angle_from_the_leaving_atom": 83}], "other_changing_bonds": [{"atoms": "O3–H19", "length_ang": 1.399, "bond_order": 0.25}, {"atoms": "F8–H19", "length_ang": 1.018, "bond_order": 0.55}], "other_imaginary_modes_counted_as_real_per_cm": ["10i"]}, {"point": "intermediate 1", "what": "an adduct", "molecules": "Si₂CH₈O₂F₂ + F⁻ + 3 H₂O", "free_energy_at_25_C_kJ_per_mol": {"ωB97M-V": 32.5, "PBE0-D3(BJ)": 34.2, "r²SCAN-D4": 21.7, "LC-ωPBE-D3(BJ)": 38.4, "CCSD(T)": 39.1, "ωB97M-V in C-PCM": 33.4}, "energy_without_thermal_terms_by_ωB97M-V_kJ_per_mol": -49.1, "centre": "Si2", "centre's_charge": 1.88, "centre's_neighbours": [{"atoms": "Si2–C5", "group": "CH₂(Si), which leaves", "length_ang": 1.87, "bond_order": 0.74, "charge": -1.13}, {"atoms": "Si2–O1", "group": "OH₂", "length_ang": 1.741, "bond_order": 0.56, "charge": -0.75, "hydrogen_bonds_accepted": 0, "angle_from_the_leaving_atom": 117}, {"atoms": "Si2–O3", "group": "OH", "length_ang": 1.675, "bond_order": 0.74, "charge": -0.91, "hydrogen_bonds_accepted": 0, "angle_from_the_leaving_atom": 123}, {"atoms": "Si2–F4", "group": "F", "length_ang": 1.743, "bond_order": 0.46, "charge": -0.64, "hydrogen_bonds_accepted": 1, "angle_from_the_leaving_atom": 93}, {"atoms": "Si2–F7", "group": "F", "length_ang": 1.713, "bond_order": 0.48, "charge": -0.66, "hydrogen_bonds_accepted": 0, "angle_from_the_leaving_atom": 94}]}, {"point": "saddle 2", "what": "Between the two ends of its descents, Si2–C5 breaks and H19 moves from O3 to C5.", "unstable_mode_per_cm": "977i", "that_mode_mostly_changes": ["C5–H19"], "free_energy_at_25_C_kJ_per_mol": {"ωB97M-V": 144.8, "PBE0-D3(BJ)": 147.1, "r²SCAN-D4": 127.9, "LC-ωPBE-D3(BJ)": 152.9, "CCSD(T)": 154.5, "ωB97M-V in C-PCM": 148.9}, "energy_without_thermal_terms_by_ωB97M-V_kJ_per_mol": 76.2, "centre": "Si2", "centre's_charge": 1.92, "centre's_neighbours": [{"atoms": "Si2–C5", "group": "CH₃(Si), which leaves", "length_ang": 2.057, "bond_order": 0.44, "charge": -1.09}, {"atoms": "Si2–O1", "group": "OH", "length_ang": 1.674, "bond_order": 0.71, "charge": -0.92, "hydrogen_bonds_accepted": 0, "angle_from_the_leaving_atom": 113}, {"atoms": "Si2–O3", "group": "OH", "length_ang": 1.654, "bond_order": 0.76, "charge": -0.93, "hydrogen_bonds_accepted": 0, "angle_from_the_leaving_atom": 128}, {"atoms": "Si2–F4", "group": "F", "length_ang": 1.7, "bond_order": 0.5, "charge": -0.65, "hydrogen_bonds_accepted": 0, "angle_from_the_leaving_atom": 86}, {"atoms": "Si2–F7", "group": "F", "length_ang": 1.699, "bond_order": 0.49, "charge": -0.65, "hydrogen_bonds_accepted": 0, "angle_from_the_leaving_atom": 86}], "other_changing_bonds": [{"atoms": "C5–H19", "length_ang": 1.34, "bond_order": 0.44}]}, {"point": "the products' complex", "molecules": "SiH₂O₂F₃⁻ + SiCH₆ + 3 H₂O", "free_energy_at_25_C_kJ_per_mol": {"ωB97M-V": -86.3, "PBE0-D3(BJ)": -72.1, "r²SCAN-D4": -90.6, "LC-ωPBE-D3(BJ)": -72.2, "CCSD(T)": -86.8, "ωB97M-V in C-PCM": -85.2}, "energy_without_thermal_terms_by_ωB97M-V_kJ_per_mol": -165.1, "centre": "Si2", "centre's_charge": 1.99, "centre's_neighbours": [{"atoms": "Si2–C5", "group": "CH₃(Si), which leaves", "length_ang": 4.115, "bond_order": 0, "charge": -0.88}, {"atoms": "Si2–O1", "group": "OH", "length_ang": 1.669, "bond_order": 0.71, "charge": -0.93, "hydrogen_bonds_accepted": 0}, {"atoms": "Si2–O3", "group": "OH", "length_ang": 1.659, "bond_order": 0.71, "charge": -0.9, "hydrogen_bonds_accepted": 1}, {"atoms": "Si2–F4", "group": "F", "length_ang": 1.646, "bond_order": 0.58, "charge": -0.61, "hydrogen_bonds_accepted": 0}, {"atoms": "Si2–F7", "group": "F", "length_ang": 1.731, "bond_order": 0.47, "charge": -0.63, "hydrogen_bonds_accepted": 1}, {"atoms": "Si2–F8", "group": "F", "length_ang": 1.706, "bond_order": 0.5, "charge": -0.66, "hydrogen_bonds_accepted": 0}]}], "barrier": {"at_25_C_kJ_per_mol": {"ωB97M-V": 144.8, "PBE0-D3(BJ)": 147.1, "r²SCAN-D4": 127.9, "LC-ωPBE-D3(BJ)": 152.9, "CCSD(T)": 154.5, "ωB97M-V in C-PCM": 148.9}, "range_over_the_methods_kJ_per_mol": 26.6, "that_range_as_percent_of_ωB97M-V's_barrier": 18, "by_ωB97M-V_it_runs": "from the separate reactants to saddle 2", "its_parts_by_ωB97M-V_kJ_per_mol": {"energy_in_a_vacuum": 64.5, "the_continuum": 11.7, "zero_point_energy": 6.3, "thermal_enthalpy": -4.8, "minus_T_times_entropy": 67.0}, "the_same_rise_by_the_structures'_B3LYP-D4_kJ_per_mol": 168.3}, "rates": [{"celsius": 25, "barrier_by_ωB97M-V_kJ_per_mol": 144.8, "log10_of_the_rate_per_second_with_1_mol_per_L_of_etchant": {"ωB97M-V": -12.6, "PBE0-D3(BJ)": -13.0, "r²SCAN-D4": -9.6, "LC-ωPBE-D3(BJ)": -14.0, "CCSD(T)": -14.3, "ωB97M-V in C-PCM": -13.3}, "log10_of_the_dilute_rate_constant_from_the_separate_reactants_by_ωB97M-V_L_per_mol_s": -12.6}, {"celsius": 80, "barrier_by_ωB97M-V_kJ_per_mol": 156.6, "log10_of_the_rate_per_second_with_1_mol_per_L_of_etchant": {"ωB97M-V": -10.3, "PBE0-D3(BJ)": -10.6, "r²SCAN-D4": -7.8, "LC-ωPBE-D3(BJ)": -11.5, "CCSD(T)": -11.7, "ωB97M-V in C-PCM": -10.9}}], "another_path": {"mechanism": "associative: the centre takes a new group, and the bond breaks afterwards", "points": ["the reactants' complex", {"point": "saddle 3", "what": "Between the two ends of its descents, Si2–F7 forms.", "unstable_mode_per_cm": "144i", "that_mode_mostly_changes": ["Si2–F7"], "free_energy_at_25_C_kJ_per_mol": {"ωB97M-V": 46.0, "PBE0-D3(BJ)": 48.2, "r²SCAN-D4": 38.8, "LC-ωPBE-D3(BJ)": 52.6, "CCSD(T)": 53.4, "ωB97M-V in C-PCM": 48.2}, "energy_without_thermal_terms_by_ωB97M-V_kJ_per_mol": -33.2, "centre": "Si2", "centre's_charge": 1.87, "centre's_neighbours": [{"atoms": "Si2–C5", "group": "CH₂(Si), which leaves", "length_ang": 1.853, "bond_order": 0.76, "charge": -1.13}, {"atoms": "Si2–O1", "group": "OH", "length_ang": 1.655, "bond_order": 0.73, "charge": -0.92, "hydrogen_bonds_accepted": 0, "angle_from_the_leaving_atom": 119}, {"atoms": "Si2–O3", "group": "OH", "length_ang": 1.652, "bond_order": 0.75, "charge": -0.91, "hydrogen_bonds_accepted": 0, "angle_from_the_leaving_atom": 119}, {"atoms": "Si2–F4", "group": "F", "length_ang": 1.652, "bond_order": 0.56, "charge": -0.63, "hydrogen_bonds_accepted": 0, "angle_from_the_leaving_atom": 101}, {"atoms": "Si2–F7", "group": "F", "length_ang": 2.295, "bond_order": 0.17, "charge": -0.66, "hydrogen_bonds_accepted": 2, "angle_from_the_leaving_atom": 86}]}, {"point": "intermediate 2", "what": "an adduct", "molecules": "Si₂CH₇O₂F₂⁻ + HF + 3 H₂O", "free_energy_at_25_C_kJ_per_mol": {"ωB97M-V": 31.1, "PBE0-D3(BJ)": 32.1, "r²SCAN-D4": 22.6, "LC-ωPBE-D3(BJ)": 38.1, "CCSD(T)": 35.2, "ωB97M-V in C-PCM": 27.2}, "energy_without_thermal_terms_by_ωB97M-V_kJ_per_mol": -54.0, "centre": "Si2", "centre's_charge": 1.85, "centre's_neighbours": [{"atoms": "Si2–C5", "group": "CH₂(Si), which leaves", "length_ang": 1.873, "bond_order": 0.74, "charge": -1.12}, {"atoms": "Si2–O1", "group": "OH", "length_ang": 1.688, "bond_order": 0.69, "charge": -0.88, "hydrogen_bonds_accepted": 1, "angle_from_the_leaving_atom": 122}, {"atoms": "Si2–O3", "group": "OH", "length_ang": 1.7, "bond_order": 0.66, "charge": -0.87, "hydrogen_bonds_accepted": 1, "angle_from_the_leaving_atom": 120}, {"atoms": "Si2–F4", "group": "F", "length_ang": 1.727, "bond_order": 0.48, "charge": -0.67, "hydrogen_bonds_accepted": 0, "angle_from_the_leaving_atom": 93}, {"atoms": "Si2–F8", "group": "F", "length_ang": 1.77, "bond_order": 0.43, "charge": -0.64, "hydrogen_bonds_accepted": 1, "angle_from_the_leaving_atom": 91}]}, {"point": "saddle 4", "what": "Between the two ends of its descents, Si2–C5 breaks and H19 moves from F8 to C5.", "unstable_mode_per_cm": "970i", "that_mode_mostly_changes": ["F8–H19", "C5–H19"], "free_energy_at_25_C_kJ_per_mol": {"ωB97M-V": 148.9, "PBE0-D3(BJ)": 150.2, "r²SCAN-D4": 130.1, "LC-ωPBE-D3(BJ)": 157.6, "CCSD(T)": 159.6, "ωB97M-V in C-PCM": 150.2}, "energy_without_thermal_terms_by_ωB97M-V_kJ_per_mol": 72.1, "centre": "Si2", "centre's_charge": 1.92, "centre's_neighbours": [{"atoms": "Si2–C5", "group": "CH₃(Si), which leaves", "length_ang": 2.059, "bond_order": 0.44, "charge": -1.09}, {"atoms": "Si2–O1", "group": "OH", "length_ang": 1.661, "bond_order": 0.74, "charge": -0.9, "hydrogen_bonds_accepted": 1, "angle_from_the_leaving_atom": 129}, {"atoms": "Si2–O3", "group": "OH", "length_ang": 1.671, "bond_order": 0.72, "charge": -0.92, "hydrogen_bonds_accepted": 0, "angle_from_the_leaving_atom": 113}, {"atoms": "Si2–F4", "group": "F", "length_ang": 1.709, "bond_order": 0.49, "charge": -0.65, "hydrogen_bonds_accepted": 0, "angle_from_the_leaving_atom": 86}, {"atoms": "Si2–F7", "group": "F", "length_ang": 1.683, "bond_order": 0.51, "charge": -0.64, "hydrogen_bonds_accepted": 0, "angle_from_the_leaving_atom": 86}], "other_changing_bonds": [{"atoms": "C5–H19", "length_ang": 1.326, "bond_order": 0.46}, {"atoms": "F8–H19", "length_ang": 1.238, "bond_order": 0.32}]}, "the products' complex"], "barrier_at_25_C_kJ_per_mol": {"ωB97M-V": 148.9, "PBE0-D3(BJ)": 150.2, "r²SCAN-D4": 130.1, "LC-ωPBE-D3(BJ)": 157.6, "CCSD(T)": 159.6, "ωB97M-V in C-PCM": 150.2}}, "net_reaction": {"about": "That bond's reaction with the neutral reagent, between separate molecules in the continuum with no explicit water, each at 1 mol/L but for water, which is pure. Against eight measured equilibria, ωB97M-V's net reactions are 28 kJ/mol (109%) too favourable for the four in which HF replaces a borate's OH, and 6 (47%) off on average for the rest. Against the NBS tables (Wagman et al., J. Phys. Chem. Ref. Data 11, Suppl. 2, 1982), ωB97M-V in SMD hydrates a lone HF 14 kJ/mol (43%) too weakly, and a water 4 kJ/mol (16%) too strongly, which by itself makes the side with HF too high.", "smiles": "F + O[Si](O)(F)C[SiH3] >> C[SiH3] + O[Si](O)(F)F", "free_energy_at_25_C_kJ_per_mol": {"ωB97M-V": -119.5, "PBE0-D3(BJ)": -113.0, "r²SCAN-D4": -127.0, "LC-ωPBE-D3(BJ)": -111.5, "CCSD(T)": -122.2, "ωB97M-V in C-PCM": -123.0}, "energy_without_thermal_terms_by_ωB97M-V_kJ_per_mol": -114.7}, "other_saddles_or_held_points": {"about": "These are the structures' own B3LYP-D4 energies, with no thermal terms, above the reactants' complex. None is on the paths above.", "list": [{"between": ["the reactants' complex", "the products' complex"], "is_a_saddle": true, "energy_kJ_per_mol": 163.7, "changing_bonds_ang": ["Si–C 2.06", "C–H 1.32", "F–H 2.61"]}]}, "starts_in_the_search": 7181, "series": ["Si–CH₂SiH₃, with OH or F on the centre, in which what changes is the number of F groups on the centre", "Si(OH)₂F–CH₂SiH₃ with each etchant"], "structures_ang": {"the separate cluster": ["O 1.239 -0.969 -1.337", "Si 0.697 -0.942 0.206", "O -0.572 -1.939 0.470", "F 1.916 -1.478 1.137", "C 0.239 0.766 0.675", "Si -1.131 1.597 -0.307", "H 1.563 -1.793 -1.733", "H -0.510 -2.887 0.274", "H -0.060 0.757 1.738", "H 1.142 1.397 0.601", "H -0.752 1.716 -1.737", "H -1.381 2.959 0.229", "H -2.391 0.817 -0.216"], "the reactants' complex": ["O -0.979 0.720 -1.873", "Si 0.611 0.961 -1.611", "O 0.934 2.271 -0.701", "F 1.176 1.355 -3.081", "C 1.495 -0.561 -1.053", "Si 1.039 -2.171 -1.895", "F -2.603 0.505 0.134", "F -2.451 2.296 1.593", "O 0.638 -0.399 2.678", "O -1.437 -1.568 1.331", "O 0.292 2.209 1.864", "H -1.610 0.640 -1.106", "H 0.715 2.251 0.279", "H 2.581 -0.389 -1.164", "H 1.306 -0.684 0.028", "H 1.972 -3.257 -1.495", "H 1.088 -2.044 -3.375", "H -0.336 -2.585 -1.510", "H -2.537 1.490 0.931", "H 1.472 -0.749 2.331", "H -0.070 -0.874 2.171", "H -1.166 -2.181 0.631", "H -1.891 -0.827 0.860", "H 0.444 1.283 2.179", "H -0.683 2.307 1.852"], "saddle 1": ["O 0.792 -3.182 -0.739", "Si 0.148 -1.670 -0.799", "O -0.551 -1.160 0.623", "F -1.242 -1.992 -1.610", "C 0.977 -0.406 -1.863", "Si 0.956 1.383 -1.311", "F 2.205 -1.462 0.512", "F -2.226 0.541 0.986", "O 1.081 -0.677 2.618", "O -0.117 1.908 2.470", "O -3.308 1.082 -1.566", "H 1.633 -3.116 -0.245", "H 0.028 -1.051 1.442", "H 2.034 -0.694 -1.978", "H 0.513 -0.452 -2.864", "H 1.645 1.567 -0.011", "H 1.648 2.229 -2.321", "H -0.435 1.888 -1.178", "H -1.554 -0.199 0.797", "H 1.717 -0.878 1.865", "H 0.888 0.284 2.600", "H -0.908 1.583 2.002", "H -0.445 2.192 3.337", "H -2.542 1.354 -2.094", "H -2.937 0.930 -0.676"], "intermediate 1": ["O -0.576 -0.676 0.940", "Si -1.478 -0.964 -0.521", "O -2.951 -1.756 -0.443", "F -2.263 0.557 -0.196", "C -0.732 -0.363 -2.126", "Si 1.019 0.276 -1.979", "F -0.691 -2.483 -0.591", "F -0.090 1.339 2.085", "O -1.236 3.079 0.375", "O 1.649 -1.890 1.565", "O 2.449 0.606 2.339", "H 0.223 -1.264 1.138", "H -3.704 -1.156 -0.344", "H -0.705 -1.196 -2.849", "H -1.344 0.443 -2.561", "H 1.105 1.434 -1.054", "H 1.937 -0.778 -1.470", "H 1.539 0.720 -3.302", "H -0.415 0.291 1.455", "H -0.732 2.596 1.068", "H -1.718 2.345 -0.049", "H 2.079 -1.036 1.832", "H 2.121 -2.171 0.765", "H 2.978 1.068 1.671", "H 1.536 0.980 2.250"], "saddle 2": ["O -2.631 -1.563 1.301", "Si -1.175 -1.149 0.585", "O 0.236 -1.533 1.357", "F -1.106 -2.589 -0.315", "C -1.394 -0.200 -1.227", "Si -1.392 1.561 -1.934", "F -1.271 0.403 1.270", "F 1.083 0.263 -0.934", "O 2.784 -1.843 -0.917", "O 1.413 0.361 3.001", "O 1.811 2.071 0.897", "H -2.935 -2.454 1.077", "H 0.610 -0.846 1.957", "H -1.394 -0.925 -2.052", "H -2.425 -0.184 -0.823", "H -1.051 2.553 -0.888", "H -0.422 1.660 -3.049", "H -2.743 1.877 -2.463", "H -0.105 -0.009 -0.913", "H 3.376 -1.694 -1.669", "H 2.167 -1.077 -0.932", "H 2.283 0.059 3.302", "H 1.603 1.037 2.303", "H 1.533 1.446 0.186", "H 1.145 2.775 0.881"], "the products' complex": ["O 1.283 0.121 2.169", "Si 0.380 1.417 1.629", "O -0.409 1.448 0.170", "F 0.225 2.728 2.612", "C 2.078 -0.933 -1.291", "Si 0.413 -1.781 -1.302", "F -0.991 0.727 2.430", "F 1.747 2.142 0.909", "O -2.882 0.319 -0.248", "O 0.531 2.254 -2.255", "O -2.471 -1.458 1.836", "H 2.008 0.057 -0.817", "H 2.208 0.160 1.890", "H 2.814 -1.534 -0.733", "H 2.449 -0.800 -2.320", "H 0.514 -3.113 -1.961", "H -0.097 -2.005 0.075", "H -0.600 -0.992 -2.050", "H 0.223 1.958 -1.362", "H -2.847 -0.423 0.400", "H -1.860 -0.757 2.148", "H -1.889 -2.173 1.534", "H -2.805 -0.102 -1.118", "H 1.290 1.685 -2.447", "H -1.311 1.054 0.103"], "saddle 3": ["O 2.807 0.479 -0.529", "Si 1.824 -0.822 -0.809", "O 1.518 -1.219 -2.384", "F 2.972 -1.979 -0.538", "C 0.571 -1.278 0.477", "Si 1.027 -0.836 2.238", "F 0.395 0.891 -1.349", "F -2.142 1.202 1.800", "O -0.413 2.337 0.571", "O -1.889 0.012 -2.303", "O -3.262 -0.671 0.027", "H 2.359 1.323 -0.688", "H 0.879 -0.630 -2.812", "H 0.451 -2.375 0.441", "H -0.409 -0.834 0.252", "H 2.307 -1.484 2.631", "H -0.023 -1.296 3.185", "H 1.191 0.630 2.415", "H -2.898 -0.046 0.682", "H -1.390 1.679 1.281", "H 0.354 2.466 1.151", "H -1.033 0.385 -1.965", "H -2.316 0.743 -2.772", "H -2.799 -0.436 -0.810", "H -0.082 1.761 -0.191"], "intermediate 2": ["O 1.068 -0.828 1.318", "Si 0.859 0.444 0.229", "O -0.724 0.940 -0.144", "F 0.887 1.541 1.563", "C 2.314 1.267 -0.617", "Si 1.823 2.626 -1.800", "F -3.165 -1.442 2.097", "F 0.697 -0.728 -1.088", "O -1.016 -2.797 -1.241", "O -2.669 -0.924 -0.178", "O -0.747 -1.013 3.439", "H 1.092 -1.700 0.897", "H -1.028 1.658 0.432", "H 2.984 1.714 0.135", "H 2.893 0.527 -1.193", "H 0.980 2.105 -2.909", "H 1.051 3.694 -1.109", "H 3.017 3.270 -2.415", "H -1.987 -0.197 -0.182", "H -1.170 -3.033 -2.168", "H -0.316 -2.105 -1.262", "H -2.948 -1.221 1.093", "H -2.194 -1.692 -0.592", "H -1.603 -1.169 2.994", "H -0.100 -0.936 2.703"], "saddle 4": ["O 0.534 -1.653 1.043", "Si -0.907 -1.381 0.264", "O -2.273 -2.153 0.840", "F -1.227 0.046 1.147", "C -1.264 -0.236 -1.410", "Si -1.523 1.576 -1.918", "F -0.603 -2.646 -0.805", "F 1.117 0.576 -1.063", "O 2.788 -1.544 -0.588", "O 1.405 0.167 2.901", "O 1.621 2.143 1.024", "H 0.792 -1.000 1.739", "H -2.758 -1.645 1.506", "H -1.180 -0.854 -2.314", "H -2.282 -0.397 -1.006", "H -0.595 1.933 -3.016", "H -2.915 1.747 -2.408", "H -1.314 2.482 -0.765", "H -0.031 0.112 -1.071", "H 2.399 -0.717 -0.937", "H 2.088 -1.808 0.047", "H 1.521 0.935 2.285", "H 2.300 -0.059 3.194", "H 1.414 1.600 0.224", "H 0.892 2.778 1.089"]}, "run_times": ["search by a learned potential (OrbMol-v2) plus a model of solvation (25 atoms): 972 s on 32 vCPUs (AMD EPYC).", "convergence of saddles, with the descents to their ends, by B3LYP-D4 in C-PCM water, in PySCF, 5 runs (25 atoms): 514 to 825 s each on 8 vCPUs (AMD EPYC).", "relaxation of the lowest candidates by B3LYP-D4 in C-PCM water, in PySCF, 4 runs (25 atoms): 271 to 449 s each on 8 vCPUs (AMD EPYC).", "vibrations by B3LYP-D4 in C-PCM water, in PySCF, 8 runs (25 atoms): 583 to 933 s each on 16 vCPUs (AMD EPYC, Intel Xeon).", "search by a learned potential (OrbMol-v2) plus a model of solvation, 2 runs (12 to 13 atoms): 39 to 333 s each on 16 vCPUs (AMD EPYC).", "relaxation of the lowest candidates by B3LYP-D4 in C-PCM water, in PySCF, 5 runs (2 to 13 atoms): 12 to 165 s each on 4 vCPUs (AMD EPYC, Intel Xeon).", "vibrations by B3LYP-D4 in C-PCM water, in PySCF, 5 runs (2 to 13 atoms): 7 to 311 s each on 4 vCPUs (AMD EPYC, Intel Xeon).", "search by a learned potential (OrbMol-v2) plus a model of solvation, 3 runs (2 to 8 atoms): 11 to 118 s each on 4 vCPUs (AMD EPYC, Intel Xeon).", "def2-TZVPD single points in PySCF, in four functionals in SMD water, and in ωB97M-V also in C-PCM and a vacuum, 13 runs (2 to 25 atoms): 11 to 1,022 s each on 4 vCPUs (AMD EPYC, Intel Xeon)."]}